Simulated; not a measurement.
{"formula": "LaFeO3", "space_group": "Imma", "property": "magnetocrystalline anisotropy and orbital moments", "method": {"name": "r²SCAN with spin–orbit coupling, in the projected form, by second variation, without the spins' canting", "program": "dft", "known_error": "On insulators with first-row d³ or high-spin d⁵ ions in our tests, it missed the measured anisotropy by up to 0.35 meV per magnetic atom. On eight of those in the DFT code, second variation missed by up to 0.13 meV, which was half of that crystal's measured value, and gave the wrong sign for one with a tiny anisotropy. r²SCAN has no unique form for spins that can tilt. On 60 random magnets with small cells, in the DFT code but with older PAW data and coarser k-meshes, the spin–orbit part in its multicollinear form, which we trust less, differed from the projected form's by a median of 21%, and had the other sign for 6."}, "notes": ["In the calculated order, spins are opposed in all of the Fe–Fe pairs at 3.93 Å and in none at 5.54 Å. The real crystal's pattern can be another.", "Spin–orbit coupling is added to the collinear state by second variation. In r²SCAN the spin moments within atomic spheres are Fe ±3.80 μB. This calculation leaves out the U, so its moments and gap differ from the ground state's. Without spin–orbit coupling, and on a rough k-mesh, the gap is about 1.7 eV.", "The anisotropy is for 0 K, and includes the dipolar energy. We haven't tested the orbital moments against measurements.", "The remaining notes are on the crystal's structure and ground state.", "In our tests on oxides, the gap in r²SCAN with a U missed measured ones by 0.5 eV on average, and was about as often too wide as too narrow.", "r²SCAN+U can choose the wrong magnetic order, or give one to a crystal that really has none."], "caution": "Some of these results are doubtful; see the notes after them.", "values": {"anisotropy_constant_MJ_per_m3": 0.1, "anisotropy_energy_meV_per_magnetic_atom": 0.04, "easy_axis": "c", "hard_axis": "a", "direction_is_clear_of_the_known_error": false, "orbital_moments_μB": {"spins along c": {"Fe": 0.018}, "spins along b": {"Fe": 0.017}}}, "structure": {"cell": {"a": 5.538, "b": 7.853, "c": 5.597}, "sites": [["La", "4e", 0, 0.25, 0.4915], ["Fe", "4a", 0, 0, 0], ["O", "4e", 0, 0.25, 0.9167], ["O", "8g", 0.25, 0.0458, 0.25]], "relaxed_in": "r²SCAN+U (U = 2.5 eV on Fe)", "starting_structure": "a calculated one from the Open Quantum Materials Database"}, "ground_state": {"method": "r²SCAN+U", "program": "dft", "energy_above_hull_meV_per_atom": 0, "magnetic_order": "antiferromagnetic"}, "notes_on_the_results": {"notes": ["The easiest direction comes out as c. Spins along b cost 0.0397 meV per magnetic atom more, and along a, the hardest, 0.0565. The barrier between the first two is K = 0.104 MJ/m³. K is less than semilocal functionals usually miss by in an insulator, so which direction is easier isn't settled.", "In meV per magnetic atom, the energy along b less that along c is made of +0.0393 from spin–orbit coupling in second variation and +0.0003 from the dipolar fields between the atoms (without a sample's shape). Half the change in each element's spin–orbit energy is La +0.0149, Fe +0.0247, O −0.0007. That splits what two elements cause together equally between them, and would add up to the first part if second order were exact.", "Orbital moments are means over a site's atoms, projected on orthogonalised (Löwdin) atomic orbitals, in second variation, and positive where parallel to the atom's spin.", "The dipolar part is summed over the spin density of the run without spin–orbit coupling. It leaves out each atom's field on itself, taking an atom to be all the points that lie nearest to it. With touching spheres as the atoms, it would be −0.0009 meV per magnetic atom, in place of +0.0003.", "In its projected form, r²SCAN sees the spin density only along the direction that is being tested, so a tilt of the spins away from that direction has no exchange field. Symmetry lets the spins cant when they lie along some of these directions. The projected form leaves out the energy of that canting, which can exceed the whole anisotropy, and reverse its sign. Second variation in the multicollinear form, which includes canting but can also give an ion a false anisotropy, above all one of spin ½, would make the whole energy along b less that along c +0.080 meV per magnetic atom, in place of +0.040.", "The finest k-mesh has 512 points, with a smearing of 0.05 eV. The directions are compared by their free energies at that smearing. The PAW data and the cutoff, of 594 eV, are the defaults of the DFT code."]}, "run_times": {"this_property": ["r²SCAN single point (10 atoms, 4×4×4 k-mesh, spin-polarised): 14 s on 4 vCPUs (Intel Xeon).", "NumPy and SciPy, dipolar sum over the spin density: 8 s on 4 vCPUs (Intel Xeon).", "r²SCAN single point with force-theorem magnetic anisotropy, continued from the converged state, 2 runs (10 atoms, 4×4×4 k-mesh, 8×8×8 k-mesh for the non-self-consistent bands, spin-polarised): 1.8 to 2.5 min each on 4 vCPUs (Intel Xeon).", "Together these used 18 vCPU-minutes."]}}